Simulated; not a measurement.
{"material": "amorphous Al₅₅Mg₂₁Si₁₈Ca₆ oxide", "family": "silicate glasses and oxynitrides", "design": {"base": "Al", "second": "Si", "second_percent": 18, "third": "Ca", "third_percent": 6, "fourth": "Mg", "fourth_percent": 21, "nitrogen": 0}, "nominal_atomic_percent": {"Al": 22.4, "Ca": 2.44, "Mg": 8.55, "O": 59.27, "Si": 7.33}, "method": "One cell of this glass, which learned potentials quenched from the melt and DFT then relaxed. One cell's values scatter about the glass's. Springs kept the hot anions from pairing. So fast a quench leaves more disorder than a real glass has, and the composition may really crystallise or unmix. VASP then calculated the cells in r²SCAN+rVV10 at one k-point, without spin. A cell counts as relaxed if no force is over 0.15 eV/Å. A learned potential proposes how the ions follow a strain or a field, and directions in which it slides are pinned. That can leave one cell's modulus a fifth too high. The moduli are Voigt's averages, an upper bound. Neighbours are counted within 1.32 times the cation's usual distance to its three nearest anions, and their means are over the cations. The mean bond length averages each kind of bond's median. The formation energy is from the elements' crystals and molecules, whose runs had their own cutoff and k-meshes, with no correction. The electrons' responses are plain r²SCAN's. The spectrum is of independent electrons on a finer mesh, with the empty bands raised by HSE06's shift. Tauc's line is fitted where α is 30,000 to 200,000 per cm, and no gap is given where it ends well below the cells' lowest transitions. The index is at 633 nm, from ε∞ in a finite field, with that spectrum's dispersion.", "check_against_measurements": {"summary": "Against measurements on dense films and bulk glasses of oxides and oxynitrides, this method's mean error, and its root-mean-square error in a change, were: density 1% low and 5% (45 cases); Young's modulus 18% low and 21% (29 cases); index 1% high and 3% (34 cases); dielectric constant κ 3% low and 37% (76 cases); Tauc gap 13% low and 23% (31 cases, and 1 with no value). Over amorphous materials of all sorts, they were 1% high and 2% for 50 bond lengths, and 1% high and 13% for 53 coordination numbers. No formation energy or thermal conductivity was compared.", "properties": {"density": {"bar": "met", "least_change_taken_as_resolved": "12%"}, "Young's modulus": {"bar": "missed, with an error in a change of 21% (23% among films), against a bar of 11% and 64% for predicting no change", "least_change_taken_as_resolved": "26%"}, "refractive index": {"bar": "missed, with an error in a change of 4.1% among films, against a bar of 3.5% and 19% for predicting no change", "least_change_taken_as_resolved": "7%"}, "dielectric constant κ": {"bar": "missed, with an error in a change of 37% (45% among films), against a bar of 15% and 90% for predicting no change", "least_change_taken_as_resolved": "45%"}, "Tauc gap": {"bar": "missed, with an error in a change of 23%, against a bar of 9% and 39% for predicting no change", "least_change_taken_as_resolved": "26%"}, "mean bond length": {"bar": "missed, with an error in a change of 2.7% among films, against a bar of 2% and 22% for predicting no change", "least_change_taken_as_resolved": "4%"}, "mean coordination number": {"bar": "missed, with an error in a change of 13% (15% among films), against a bar of 10% and 69% for predicting no change", "least_change_taken_as_resolved": "17%"}}}, "atoms_in_the_cell": {"Al": 22, "Ca": 3, "Mg": 8, "O": 58, "Si": 7}, "density_g_per_cm3": 3.133, "youngs_modulus_gpa": 142.884, "mean_coordination": 4.725, "mean_bond_length_angstrom": 1.907, "formation_energy_ev_per_atom": -3.183, "bulk_modulus_gpa": 96.704, "shear_modulus_gpa": 56.983, "failures": [], "structure_from_the_learned_potential": {"cubic_cell_side_angstrom": 10.273, "positions_angstrom": {"Al": [[9.5, 8.704, 4.628], [4.989, 4.803, 6.097], [8.516, 9.742, 0.809], [9.273, 2.354, 0.567], [4.943, 0.249, 6.613], [5.11, 7.505, 7.571], [7.813, 4.47, 9.132], [0.806, 0.959, 5.873], [2.829, 2.744, 0.287], [10.189, 2.698, 7.895], [1.717, 6.253, 3.378], [1.151, 3.087, 3.033], [8.033, 4.666, 6.328], [0.984, 0.349, 9.916], [9.447, 5.773, 4.068], [7.081, 3.445, 3.655], [6.792, 2.573, 7.583], [0.137, 8.783, 7.753], [9.427, 1.358, 3.57], [4.53, 2.64, 2.649], [8.239, 0.106, 6.766], [6.799, 7.527, 5.231]], "Ca": [[2.463, 8.159, 5.498], [4.967, 5.111, 9.963], [0.542, 5.306, 0.421]], "Mg": [[6.087, 1.813, 0.441], [1.03, 8.929, 2.366], [4.837, 5.866, 3.343], [6.554, 0.251, 3.851], [2.728, 5.265, 7.976], [7.947, 7.538, 8.38], [3.968, 10.062, 1.416], [3.381, 9.816, 8.912]], "O": [[4.439, 3.082, 0.937], [0.589, 4.513, 8.131], [4.173, 8.97, 7.136], [3.558, 3.745, 6.418], [2.89, 9.754, 3.06], [7.741, 1.82, 3.843], [7.245, 5.715, 0.067], [8.799, 9.357, 8.041], [5.777, 6.074, 5.156], [7.985, 1.141, 0.587], [2.386, 0.333, 5.44], [5.342, 1.097, 2.302], [3.193, 6.428, 4.196], [3.042, 3.409, 8.906], [9.974, 7.087, 8.237], [4.163, 6.245, 1.488], [5.298, 3.793, 3.718], [9.679, 5.469, 6.018], [6.371, 3.71, 6.333], [1.652, 6.992, 1.729], [2.576, 0.975, 0.191], [10.007, 2.26, 2.153], [8.412, 7.228, 4.605], [7.653, 5.639, 7.797], [1.519, 2.173, 7.134], [5.332, 7.604, 9.294], [9.133, 5.835, 2.165], [6.612, 0.883, 7.092], [0.088, 1.819, 9.489], [6.434, 3.216, 9.181], [0.521, 7.435, 3.983], [7.508, 8.682, 10.066], [3.986, 1.313, 7.633], [9.563, 1.3, 6.762], [7.224, 3.915, 1.952], [5.954, 8.482, 3.963], [6.628, 8.014, 6.893], [3.093, 8.609, 0.328], [5.237, 0.001, 9.834], [0.485, 2.102, 4.497], [8.016, 9.696, 5.186], [0.002, 9.659, 0.739], [4.566, 5.84, 7.523], [0.336, 9.18, 6.037], [9.088, 3.949, 10.207], [6.676, 6.497, 2.448], [4.779, 0.581, 4.869], [1.427, 9.659, 8.525], [2.607, 6.081, 9.736], [8.477, 3.31, 7.623], [1.785, 3.594, 1.384], [10.059, 9.989, 3.513], [5.496, 8.635, 1.453], [8.146, 4.519, 4.518], [2.971, 2.128, 3.416], [7.87, 9.085, 2.34], [1.74, 6.504, 6.841], [0.774, 4.779, 3.592]], "Si": [[7.681, 5.43, 1.607], [0.321, 5.894, 7.27], [6.597, 8.121, 2.532], [3.258, 0.64, 4.138], [5.901, 8.83, 10.149], [3.055, 2.619, 7.456], [2.983, 7.037, 0.718]]}}, "structure_relaxed_by_dft": {"cubic_cell_side_angstrom": 10.252, "positions_angstrom": {"Al": [[9.479, 8.684, 4.62], [4.974, 4.789, 6.067], [8.496, 9.725, 0.806], [9.243, 2.361, 0.562], [4.939, 0.232, 6.606], [5.099, 7.476, 7.543], [7.796, 4.47, 9.098], [0.797, 0.962, 5.863], [2.82, 2.748, 0.286], [10.164, 2.689, 7.871], [1.723, 6.227, 3.374], [1.145, 3.082, 3.027], [8.01, 4.662, 6.303], [0.983, 0.353, 9.9], [9.436, 5.766, 4.059], [7.067, 3.439, 3.648], [6.779, 2.562, 7.559], [0.143, 8.751, 7.752], [9.408, 1.352, 3.558], [4.52, 2.641, 2.642], [8.217, 0.087, 6.76], [6.8, 7.537, 5.227]], "Ca": [[2.454, 8.139, 5.478], [4.957, 5.097, 9.94], [0.543, 5.311, 0.404]], "Mg": [[6.065, 1.806, 0.426], [1.036, 8.908, 2.367], [4.84, 5.865, 3.338], [6.539, 0.25, 3.837], [2.72, 5.252, 7.956], [7.924, 7.52, 8.378], [3.959, 10.045, 1.415], [3.377, 9.801, 8.89]], "O": [[4.431, 3.08, 0.931], [0.596, 4.492, 8.106], [4.156, 8.94, 7.119], [3.545, 3.728, 6.386], [2.884, 9.721, 3.055], [7.726, 1.815, 3.834], [7.232, 5.714, 0.055], [8.786, 9.331, 8.044], [5.781, 6.075, 5.159], [7.963, 1.144, 0.571], [2.371, 0.323, 5.436], [5.329, 1.097, 2.299], [3.197, 6.397, 4.202], [3.038, 3.402, 8.884], [9.95, 7.059, 8.25], [4.167, 6.235, 1.486], [5.289, 3.791, 3.715], [9.655, 5.476, 6.004], [6.355, 3.691, 6.302], [1.656, 6.976, 1.731], [2.57, 0.981, 0.195], [9.983, 2.255, 2.141], [8.398, 7.218, 4.579], [7.622, 5.638, 7.765], [1.512, 2.158, 7.124], [5.306, 7.578, 9.269], [9.131, 5.835, 2.15], [6.6, 0.87, 7.084], [0.084, 1.822, 9.472], [6.42, 3.209, 9.156], [0.53, 7.412, 3.982], [7.488, 8.649, 10.062], [3.981, 1.3, 7.619], [9.531, 1.289, 6.748], [7.215, 3.904, 1.946], [5.927, 8.465, 3.959], [6.617, 8.024, 6.892], [3.085, 8.602, 0.328], [5.223, 0.001, 9.81], [0.483, 2.1, 4.485], [7.987, 9.659, 5.178], [0.003, 9.633, 0.739], [4.555, 5.812, 7.502], [0.323, 9.143, 6.034], [9.065, 3.958, 10.185], [6.672, 6.482, 2.443], [4.77, 0.577, 4.866], [1.428, 9.643, 8.509], [2.605, 6.069, 9.715], [8.459, 3.314, 7.605], [1.78, 3.603, 1.384], [10.045, 9.964, 3.509], [5.474, 8.618, 1.456], [8.137, 4.51, 4.501], [2.963, 2.121, 3.405], [7.844, 9.09, 2.341], [1.736, 6.51, 6.84], [0.77, 4.765, 3.598]], "Si": [[7.676, 5.42, 1.594], [0.319, 5.881, 7.262], [6.582, 8.106, 2.529], [3.25, 0.633, 4.136], [5.88, 8.801, 10.129], [3.05, 2.606, 7.434], [2.984, 7.03, 0.718]]}}, "run_times": ["melt and quench on the learned potential PET-MAD-S 1.6 (with VASP's single points, to correct its pressure), 6 runs (96 to 100 atoms): 5,513 to 8,410 s each on 4 vCPUs (AMD EPYC).", "r²SCAN+rVV10 relaxation in VASP, 6 runs (96 to 100 atoms): 219 to 503 s each on 16 vCPUs (AMD EPYC, Intel Xeon).", "r²SCAN response to a field in VASP, 4 runs (98 to 100 atoms): 443 to 1,560 s each on 16 vCPUs (AMD EPYC, Intel Xeon).", "r²SCAN+rVV10 force constants in VASP, 4 runs (98 to 100 atoms): 404 to 913 s each on 16 vCPUs (AMD EPYC, Intel Xeon).", "r²SCAN+rVV10 elastic constants in VASP, 6 runs (96 to 100 atoms): 711 to 1,433 s each on 16 vCPUs (AMD EPYC, Intel Xeon).", "HSE06 levels in VASP, 4 runs (98 to 100 atoms): 117 to 207 s each on 16 vCPUs (AMD EPYC).", "r²SCAN optical spectrum in VASP, 4 runs (98 to 100 atoms): 479 to 737 s each on 16 vCPUs (AMD EPYC)."]}